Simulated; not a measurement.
{"material": "amorphous Ho₂O₃ on 4H-SiC", "family": "amorphous insulators on GaN and silicon carbide", "design": {"channel": "4H-SiC", "host": "Ho", "guest": null, "share": 0.5, "nitrogen": 0}, "what": "one periodic stack of partly crystallised Ho₂O₃ and 4H-SiC(0001), with two interfaces", "formula": "Ho36C120H24O66Si120", "method": "Quenched from the melt with the learned potential PET-MAD, and partly relaxed in r²SCAN (our DFT code) with the channel's inner planes held. The barriers use this stack's line-up, HSE06 edges for the channel, and dielectric-dependent PBE0 edges for the vibrating glass. The channel is two mirrored halves, whose backs are capped with hydrogen and face each other across a gap.", "check_against_measurements": {"summary": "Barriers for holes were compared with 18 photoemission values from three groups, mostly of simple oxides on GaN. A change of insulator within one group's values was 0.63 eV off, against 1.03 eV for predicting no change, but among the metal oxides alone it was hardly better than predicting no change. Barriers for electrons failed the same check (1.6 eV off, no better than no change), and oxynitrides, the interface's own dipole and the other properties are unchecked.", "properties": {"barrier for holes": {"bar": "missed, with an error in a change of 0.63 eV, where 0.5 was allowed and predicting no change gives 1.03", "least_change_taken_as_resolved": "0.65 eV"}}, "failed": {"barrier for electrons": "an error in a change of 1.63 eV, against a bar of 0.50 and 1.60 for predicting no change"}}, "known_limit": "Against 12 measured cases on GaN and SiC, ten of this method's conduction edges were within about 0.8 eV, as often high as low. MgO's was about 3 eV too low, and that of an oxide of Al and Ti 1.5 eV too high. So a change in the barrier for electrons between insulators was no better than predicting none. Where our DFT code holds a lanthanide's 4f shell in the core, it uses pslibrary's PAW files with an added f projector. That projector was set by agreement with VASP, so a repeat in VASP isn't wholly independent.", "caveats": ["The learned potential treated Ho as Y. DFT has Ho with its 4f shell in the core, so the edges leave out any 4f levels.", "By our own rule, a cell is partly crystallised if its cations' strongest Bragg peak is over half a perfect crystal's. Glassy ones have 0.15 to 0.4 of it, and some lie between.", "The hybrid's gaps of these glasses can miss those of real films by about 2 eV either way. Silica's is 9.9 eV against a measured 8.9 (Afanas'ev and Stesmans, 2000), and MgO's barriers on GaN are 2.3 eV for holes and 0.1 for electrons, against a measured 1.2 and 2.8 (Supardan and colleagues, 2019)."], "caution": "Some of these results are doubtful; see the notes after them.", "quench_ps": 13.8, "partly_crystallised": true, "strongest_bragg_peak_of_the_cations": 0.689, "barriers_ev": {"electrons": -0.481, "holes": 2.588}, "r2scan_gap_at_one_k_point_ev": 2.086, "largest_force_left_ev_angstrom": 0.306, "structure_from_learned_potential": {"lattice_angstrom": [[9.228, 5.328, 0.0], [-9.228, 5.328, 0.0], [0.0, 0.0, 45.261]], "sites_fractional": [["Si", 0.0014, 0.5021, 0.6055], ["Si", 0.1674, 0.8326, 0.6065], ["Si", 0.9994, 0.9965, 0.6055], ["Si", 0.1713, 0.3393, 0.6041], ["Si", 0.3376, 0.6739, 0.6059], ["Si", 0.3327, 0.166, 0.6035], ["Si", 0.5018, 0.5094, 0.6055], ["Si", 0.6699, 0.841, 0.6075], ["Si", 0.5042, 0.0054, 0.6057], ["Si", 0.6681, 0.3363, 0.6066], ["Si", 0.8337, 0.6656, 0.6061], ["Si", 0.8425, 0.1727, 0.6053], ["C", 0.1679, 0.6683, 0.5918], ["C", 0.3347, 0.9999, 0.5914], ["C", 0.1656, 0.1671, 0.5917], ["C", 0.336, 0.5059, 0.591], ["C", 0.5043, 0.8389, 0.5922], ["C", 0.5012, 0.3374, 0.5923], ["C", 0.6704, 0.6733, 0.5924], ["C", 0.8361, 0.0024, 0.5917], ["C", 0.6716, 0.1714, 0.5923], ["C", 0.8337, 0.5003, 0.5919], ["C", 0.0009, 0.8319, 0.5919], ["C", 0.0047, 0.3385, 0.5909], ["Si", 0.1667, 0.6669, 0.5501], ["Si", 0.3334, 0.9994, 0.5499], ["Si", 0.1659, 0.1664, 0.5497], ["Si", 0.3338, 0.5013, 0.5497], ["Si", 0.501, 0.8343, 0.5503], ["Si", 0.5006, 0.3343, 0.5501], ["Si", 0.6674, 0.6683, 0.5504], ["Si", 0.8334, 0.9999, 0.5501], ["Si", 0.6674, 0.1676, 0.5503], ["Si", 0.8332, 0.4999, 0.5501], ["Si", 1.0, 0.8328, 0.5501], ["Si", 0.0007, 0.3344, 0.5496], ["C", 0.1667, 0.5, 0.5361], ["C", 0.3333, 0.8333, 0.5361], ["C", 0.1667, 1.0, 0.5361], ["C", 0.3333, 0.3333, 0.5361], ["C", 0.5, 0.6667, 0.5361], ["C", 0.5, 0.1667, 0.5361], ["C", 0.6667, 0.5, 0.5361], ["C", 0.8333, 0.8333, 0.5361], ["C", 0.6667, 1.0, 0.5361], ["C", 0.8333, 0.3333, 0.5361], ["C", 0.0, 0.6667, 0.5361], ["C", 0.0, 0.1667, 0.5361], ["Si", 0.1667, 0.5, 0.4942], ["Si", 0.3333, 0.8333, 0.4942], ["Si", 0.1667, 1.0, 0.4942], ["Si", 0.3333, 0.3333, 0.4942], ["Si", 0.5, 0.6667, 0.4942], ["Si", 0.5, 0.1667, 0.4942], ["Si", 0.6667, 0.5, 0.4942], ["Si", 0.8333, 0.8333, 0.4942], ["Si", 0.6667, 1.0, 0.4942], ["Si", 0.8333, 0.3333, 0.4942], ["Si", 0.0, 0.6667, 0.4942], ["Si", 0.0, 0.1667, 0.4942], ["C", 0.1667, 0.6667, 0.4803], ["C", 0.3333, 0.0, 0.4803], ["C", 0.1667, 0.1667, 0.4803], ["C", 0.3333, 0.5, 0.4803], ["C", 0.5, 0.8333, 0.4803], ["C", 0.5, 0.3333, 0.4803], ["C", 0.6667, 0.6667, 0.4803], ["C", 0.8333, 0.0, 0.4803], ["C", 0.6667, 0.1667, 0.4803], ["C", 0.8333, 0.5, 0.4803], ["C", 0.0, 0.8333, 0.4803], ["C", 0.0, 0.3333, 0.4803], ["Si", 0.1667, 0.6667, 0.4386], ["Si", 0.3333, 0.0, 0.4386], ["Si", 0.1667, 0.1667, 0.4386], ["Si", 0.3333, 0.5, 0.4386], ["Si", 0.5, 0.8333, 0.4386], ["Si", 0.5, 0.3333, 0.4386], ["Si", 0.6667, 0.6667, 0.4386], ["Si", 0.8333, 0.0, 0.4386], ["Si", 0.6667, 0.1667, 0.4386], ["Si", 0.8333, 0.5, 0.4386], ["Si", 0.0, 0.8333, 0.4386], ["Si", 0.0, 0.3333, 0.4386], ["C", 1.0, 0.5, 0.4248], ["C", 0.1667, 0.8333, 0.4248], ["C", 0.0, 0.0, 0.4248], ["C", 0.1667, 0.3333, 0.4248], ["C", 0.3333, 0.6667, 0.4248], ["C", 0.3333, 0.1667, 0.4248], ["C", 0.5, 0.5, 0.4248], ["C", 0.6667, 0.8333, 0.4248], ["C", 0.5, 1.0, 0.4248], ["C", 0.6667, 0.3333, 0.4248], ["C", 0.8333, 0.6667, 0.4248], ["C", 0.8333, 0.1667, 0.4248], ["Si", 1.0, 0.5, 0.383], ["Si", 0.1667, 0.8333, 0.383], ["Si", 0.0, 0.0, 0.383], ["Si", 0.1667, 0.3333, 0.383], ["Si", 0.3333, 0.6667, 0.383], ["Si", 0.3333, 0.1667, 0.383], ["Si", 0.5, 0.5, 0.383], ["Si", 0.6667, 0.8333, 0.383], ["Si", 0.5, 1.0, 0.383], ["Si", 0.6667, 0.3333, 0.383], ["Si", 0.8333, 0.6667, 0.383], ["Si", 0.8333, 0.1667, 0.383], ["C", 0.1667, 0.6667, 0.369], ["C", 0.3333, 0.0, 0.369], ["C", 0.1667, 0.1667, 0.369], ["C", 0.3333, 0.5, 0.369], ["C", 0.5, 0.8333, 0.369], ["C", 0.5, 0.3333, 0.369], ["C", 0.6667, 0.6667, 0.369], ["C", 0.8333, 0.0, 0.369], ["C", 0.6667, 0.1667, 0.369], ["C", 0.8333, 0.5, 0.369], ["C", 0.0, 0.8333, 0.369], ["C", 0.0, 0.3333, 0.369], ["H", 0.1667, 0.6667, 0.3454], ["H", 0.3333, 0.0, 0.3454], ["H", 0.1667, 0.1667, 0.3454], ["H", 0.3333, 0.5, 0.3454], ["H", 0.5, 0.8333, 0.3454], ["H", 0.5, 0.3333, 0.3454], ["H", 0.6667, 0.6667, 0.3454], ["H", 0.8333, 0.0, 0.3454], ["H", 0.6667, 0.1667, 0.3454], ["H", 0.8333, 0.5, 0.3454], ["H", 0.0, 0.8333, 0.3454], ["H", 0.0, 0.3333, 0.3454], ["Si", 0.9959, 0.5, 0.0007], ["Si", 0.1612, 0.8343, 0.9992], ["Si", 0.9955, 0.0007, 0.0004], ["Si", 0.1673, 0.3386, 0.9989], ["Si", 0.333, 0.6695, 0.9991], ["Si", 0.3332, 0.1688, 0.9991], ["Si", 0.4978, 0.5, 0.9996], ["Si", 0.6656, 0.8407, 0.9996], ["Si", 0.4939, 0.9999, 0.9986], ["Si", 0.6643, 0.3293, 0.9997], ["Si", 0.8288, 0.6623, 0.0001], ["Si", 0.8317, 0.1673, 0.9997], ["C", 0.1651, 0.6687, 0.0131], ["C", 0.3292, 0.0003, 0.0132], ["C", 0.1658, 0.1693, 0.0127], ["C", 0.3325, 0.5025, 0.0136], ["C", 0.4971, 0.8358, 0.0134], ["C", 0.4989, 0.3338, 0.0135], ["C", 0.6644, 0.6695, 0.0128], ["C", 0.8318, 0.0022, 0.0145], ["C", 0.663, 0.163, 0.0135], ["C", 0.8292, 0.4977, 0.0145], ["C", 0.9955, 0.8325, 0.0136], ["C", 0.9991, 0.3341, 0.0136], ["Si", 0.1667, 0.6673, 0.0552], ["Si", 0.3328, 0.0, 0.0552], ["Si", 0.1668, 0.1675, 0.0551], ["Si", 0.3331, 0.5004, 0.0554], ["Si", 0.4995, 0.834, 0.0553], ["Si", 0.4998, 0.3334, 0.0553], ["Si", 0.6662, 0.6673, 0.0551], ["Si", 0.8329, 0.0003, 0.0558], ["Si", 0.6658, 0.1656, 0.0553], ["Si", 0.8324, 0.4995, 0.0558], ["Si", 0.9993, 0.833, 0.0555], ["Si", 0.9999, 0.3332, 0.0554], ["C", 0.1667, 0.5, 0.0694], ["C", 0.3333, 0.8333, 0.0694], ["C", 0.1667, 1.0, 0.0694], ["C", 0.3333, 0.3333, 0.0694], ["C", 0.5, 0.6667, 0.0694], ["C", 0.5, 0.1667, 0.0694], ["C", 0.6667, 0.5, 0.0694], ["C", 0.8333, 0.8333, 0.0694], ["C", 0.6667, 1.0, 0.0694], ["C", 0.8333, 0.3333, 0.0694], ["C", 0.0, 0.6667, 0.0694], ["C", 0.0, 0.1667, 0.0694], ["Si", 0.1667, 0.5, 0.1113], ["Si", 0.3333, 0.8333, 0.1113], ["Si", 0.1667, 1.0, 0.1113], ["Si", 0.3333, 0.3333, 0.1113], ["Si", 0.5, 0.6667, 0.1113], ["Si", 0.5, 0.1667, 0.1113], ["Si", 0.6667, 0.5, 0.1113], ["Si", 0.8333, 0.8333, 0.1113], ["Si", 0.6667, 1.0, 0.1113], ["Si", 0.8333, 0.3333, 0.1113], ["Si", 0.0, 0.6667, 0.1113], ["Si", 0.0, 0.1667, 0.1113], ["C", 0.1667, 0.6667, 0.1252], ["C", 0.3333, 0.0, 0.1252], ["C", 0.1667, 0.1667, 0.1252], ["C", 0.3333, 0.5, 0.1252], ["C", 0.5, 0.8333, 0.1252], ["C", 0.5, 0.3333, 0.1252], ["C", 0.6667, 0.6667, 0.1252], ["C", 0.8333, 0.0, 0.1252], ["C", 0.6667, 0.1667, 0.1252], ["C", 0.8333, 0.5, 0.1252], ["C", 0.0, 0.8333, 0.1252], ["C", 0.0, 0.3333, 0.1252], ["Si", 0.1667, 0.6667, 0.1669], ["Si", 0.3333, 0.0, 0.1669], ["Si", 0.1667, 0.1667, 0.1669], ["Si", 0.3333, 0.5, 0.1669], ["Si", 0.5, 0.8333, 0.1669], ["Si", 0.5, 0.3333, 0.1669], ["Si", 0.6667, 0.6667, 0.1669], ["Si", 0.8333, 0.0, 0.1669], ["Si", 0.6667, 0.1667, 0.1669], ["Si", 0.8333, 0.5, 0.1669], ["Si", 0.0, 0.8333, 0.1669], ["Si", 0.0, 0.3333, 0.1669], ["C", 1.0, 0.5, 0.1807], ["C", 0.1667, 0.8333, 0.1807], ["C", 0.0, 0.0, 0.1807], ["C", 0.1667, 0.3333, 0.1807], ["C", 0.3333, 0.6667, 0.1807], ["C", 0.3333, 0.1667, 0.1807], ["C", 0.5, 0.5, 0.1807], ["C", 0.6667, 0.8333, 0.1807], ["C", 0.5, 1.0, 0.1807], ["C", 0.6667, 0.3333, 0.1807], ["C", 0.8333, 0.6667, 0.1807], ["C", 0.8333, 0.1667, 0.1807], ["Si", 1.0, 0.5, 0.2225], ["Si", 0.1667, 0.8333, 0.2225], ["Si", 0.0, 0.0, 0.2225], ["Si", 0.1667, 0.3333, 0.2225], ["Si", 0.3333, 0.6667, 0.2225], ["Si", 0.3333, 0.1667, 0.2225], ["Si", 0.5, 0.5, 0.2225], ["Si", 0.6667, 0.8333, 0.2225], ["Si", 0.5, 1.0, 0.2225], ["Si", 0.6667, 0.3333, 0.2225], ["Si", 0.8333, 0.6667, 0.2225], ["Si", 0.8333, 0.1667, 0.2225], ["C", 0.1667, 0.6667, 0.2365], ["C", 0.3333, 0.0, 0.2365], ["C", 0.1667, 0.1667, 0.2365], ["C", 0.3333, 0.5, 0.2365], ["C", 0.5, 0.8333, 0.2365], ["C", 0.5, 0.3333, 0.2365], ["C", 0.6667, 0.6667, 0.2365], ["C", 0.8333, 0.0, 0.2365], ["C", 0.6667, 0.1667, 0.2365], ["C", 0.8333, 0.5, 0.2365], ["C", 0.0, 0.8333, 0.2365], ["C", 0.0, 0.3333, 0.2365], ["H", 0.1667, 0.6667, 0.2601], ["H", 0.3333, 0.0, 0.2601], ["H", 0.1667, 0.1667, 0.2601], ["H", 0.3333, 0.5, 0.2601], ["H", 0.5, 0.8333, 0.2601], ["H", 0.5, 0.3333, 0.2601], ["H", 0.6667, 0.6667, 0.2601], ["H", 0.8333, 0.0, 0.2601], ["H", 0.6667, 0.1667, 0.2601], ["H", 0.8333, 0.5, 0.2601], ["H", 0.0, 0.8333, 0.2601], ["H", 0.0, 0.3333, 0.2601], ["O", 0.1735, 0.3659, 0.7029], ["Ho", 0.1596, 0.0871, 0.8668], ["Ho", 0.0426, 0.6916, 0.8647], ["O", 0.6677, 0.3181, 0.9642], ["O", 0.0783, 0.2519, 0.8554], ["O", 0.6799, 0.8596, 0.644], ["Ho", 0.2301, 0.6572, 0.802], ["O", 0.8623, 0.9938, 0.7946], ["O", 0.828, 0.6494, 0.9638], ["Ho", 0.8077, 0.4671, 0.933], ["O", 0.1669, 0.0817, 0.8142], ["O", 0.1723, 0.8346, 0.6425], ["O", 0.8314, 0.6564, 0.6424], ["O", 0.7432, 0.6273, 0.7938], ["Ho", 0.0082, 0.1773, 0.9337], ["O", 0.1714, 0.3483, 0.9622], ["O", 0.6058, 0.4092, 0.7058], ["Ho", 0.8227, 0.8133, 0.6722], ["Ho", 0.5152, 0.5047, 0.8064], ["O", 0.5104, 0.0179, 0.6421], ["Ho", 0.9978, 0.358, 0.7322], ["O", 0.0732, 0.2135, 0.7553], ["Ho", 0.7279, 0.8305, 0.8713], ["O", 0.4413, 0.9485, 0.814], ["O", 0.7894, 0.4458, 0.754], ["O", 0.8349, 0.4595, 0.8565], ["O", 0.9498, 0.8525, 0.8568], ["O", 0.8403, 0.0529, 0.901], ["Ho", 0.6953, 0.5988, 0.7415], ["Ho", 0.2997, 0.289, 0.7369], ["O", 0.8905, 0.0319, 0.696], ["O", 0.9673, 0.3585, 0.9101], ["O", 0.9954, 0.9827, 0.642], ["O", 0.3218, 0.5017, 0.9106], ["O", 0.6088, 0.1484, 0.8887], ["O", 0.1532, 0.8419, 0.9625], ["O", 0.1567, 0.089, 0.9156], ["O", 0.5996, 0.4165, 0.9113], ["O", 0.5009, 0.5212, 0.6413], ["O", 0.5222, 0.8399, 0.903], ["Ho", 0.4978, 0.8656, 0.7372], ["Ho", 0.9464, 0.8423, 0.8058], ["O", 0.3396, 0.1709, 0.9626], ["Ho", 0.447, 0.9115, 0.8645], ["O", 0.4984, 0.0071, 0.703], ["Ho", 0.38, 0.337, 0.9276], ["Ho", 0.4807, 0.3497, 0.6658], ["O", 0.283, 0.7758, 0.7578], ["O", 0.9836, 0.9981, 0.9643], ["Ho", 0.8607, 0.2311, 0.8693], ["Ho", 0.0684, 0.2416, 0.806], ["O", 0.991, 0.4995, 0.9649], ["Ho", 0.1819, 0.524, 0.6685], ["Ho", 0.9453, 0.824, 0.9332], ["O", 0.6636, 0.3426, 0.6434], ["Ho", 0.3037, 0.994, 0.9325], ["O", 0.7404, 0.7392, 0.9118], ["Ho", 0.3756, 0.106, 0.8], ["Ho", 0.0973, 0.1699, 0.672], ["O", 0.6691, 0.0642, 0.7556], ["Ho", 0.8789, 0.9796, 0.7451], ["Ho", 0.59, 0.3324, 0.8688], ["Ho", 0.846, 0.4963, 0.6775], ["O", 0.3404, 0.6809, 0.6416], ["O", 0.8016, 0.2746, 0.7013], ["O", 0.4803, 0.9992, 0.9617], ["O", 0.6828, 0.9895, 0.8496], ["O", 0.3371, 0.6713, 0.9628], ["O", 0.9692, 0.8403, 0.7566], ["O", 0.6629, 0.7951, 0.7292], ["Ho", 0.6208, 0.2375, 0.7328], ["O", 0.9994, 0.5, 0.642], ["O", 0.0165, 0.6684, 0.9121], ["Ho", 0.0448, 0.6817, 0.7442], ["O", 0.54, 0.6257, 0.8483], ["O", 0.4919, 0.4975, 0.9635], ["O", 0.243, 0.6682, 0.8539], ["O", 0.8692, 0.6824, 0.7046], ["Ho", 0.3053, 0.4832, 0.8622], ["Ho", 0.1533, 0.5477, 0.9321], ["O", 0.8343, 0.1622, 0.9634], ["O", 0.4684, 0.4836, 0.7581], ["O", 0.8619, 0.2611, 0.8152], ["O", 0.2659, 0.9454, 0.8796], ["O", 0.0377, 0.6884, 0.8117], ["O", 0.5555, 0.318, 0.8167], ["O", 0.3269, 0.1585, 0.6399], ["O", 0.3634, 0.2989, 0.8716], ["O", 0.8621, 0.1807, 0.6409], ["Ho", 0.704, 0.0671, 0.673], ["O", 0.1767, 0.347, 0.6405], ["Ho", 0.6581, 0.0397, 0.9303], ["Ho", 0.5327, 0.6816, 0.9341], ["Ho", 0.6905, 0.0446, 0.8046], ["O", 0.2742, 0.4663, 0.8108], ["O", 0.0576, 0.5601, 0.7055], ["O", 0.2845, 0.1683, 0.6946], ["Ho", 0.33, 0.9939, 0.6698], ["Ho", 0.8378, 0.4606, 0.8037], ["O", 0.4075, 0.1712, 0.7555], ["O", 0.6618, 0.8589, 0.9635], ["O", 0.051, 0.4993, 0.7722]]}, "structure_after_r2scan": {"lattice_angstrom": [[9.228, 5.328, 0.0], [-9.228, 5.328, 0.0], [0.0, 0.0, 45.261]], "sites_fractional": [["Si", 0.0018, 0.5004, 0.6055], ["Si", 0.1669, 0.8316, 0.6067], ["Si", 0.9984, 0.9948, 0.6052], ["Si", 0.1697, 0.3358, 0.6047], ["Si", 0.3363, 0.6712, 0.6065], ["Si", 0.3328, 0.1648, 0.6042], ["Si", 0.5018, 0.5072, 0.6063], ["Si", 0.6683, 0.8389, 0.6071], ["Si", 0.5036, 0.0039, 0.6061], ["Si", 0.6673, 0.335, 0.6073], ["Si", 0.8359, 0.6641, 0.6055], ["Si", 0.8402, 0.1707, 0.6059], ["C", 0.1678, 0.6672, 0.5921], ["C", 0.3347, 0.9992, 0.5919], ["C", 0.1657, 0.1655, 0.592], ["C", 0.3355, 0.5035, 0.5918], ["C", 0.5024, 0.8367, 0.5925], ["C", 0.501, 0.3361, 0.5928], ["C", 0.6703, 0.6713, 0.5928], ["C", 0.835, 0.0014, 0.5919], ["C", 0.6704, 0.1703, 0.5928], ["C", 0.8335, 0.4978, 0.5921], ["C", 0.0013, 0.8313, 0.5917], ["C", 0.0035, 0.3359, 0.5914], ["Si", 0.1668, 0.6667, 0.5502], ["Si", 0.3334, 0.9992, 0.55], ["Si", 0.166, 0.1662, 0.5499], ["Si", 0.3337, 0.5008, 0.5501], ["Si", 0.5005, 0.8339, 0.5504], ["Si", 0.5005, 0.334, 0.5503], ["Si", 0.6673, 0.6679, 0.5504], ["Si", 0.8332, 0.9999, 0.5501], ["Si", 0.6674, 0.1676, 0.5504], ["Si", 0.8331, 0.4991, 0.5501], ["Si", 0.0002, 0.8327, 0.55], ["Si", 0.0006, 0.3339, 0.5498], ["C", 0.1667, 0.5, 0.5361], ["C", 0.3333, 0.8333, 0.5361], ["C", 0.1667, 1.0, 0.5361], ["C", 0.3333, 0.3333, 0.5361], ["C", 0.5, 0.6667, 0.5361], ["C", 0.5, 0.1667, 0.5361], ["C", 0.6667, 0.5, 0.5361], ["C", 0.8333, 0.8333, 0.5361], ["C", 0.6667, 1.0, 0.5361], ["C", 0.8333, 0.3333, 0.5361], ["C", 0.0, 0.6667, 0.5361], ["C", 0.0, 0.1667, 0.5361], ["Si", 0.1667, 0.5, 0.4942], ["Si", 0.3333, 0.8333, 0.4942], ["Si", 0.1667, 1.0, 0.4942], ["Si", 0.3333, 0.3333, 0.4942], ["Si", 0.5, 0.6667, 0.4942], ["Si", 0.5, 0.1667, 0.4942], ["Si", 0.6667, 0.5, 0.4942], ["Si", 0.8333, 0.8333, 0.4942], ["Si", 0.6667, 1.0, 0.4942], ["Si", 0.8333, 0.3333, 0.4942], ["Si", 0.0, 0.6667, 0.4942], ["Si", 0.0, 0.1667, 0.4942], ["C", 0.1667, 0.6667, 0.4803], ["C", 0.3333, 0.0, 0.4803], ["C", 0.1667, 0.1667, 0.4803], ["C", 0.3333, 0.5, 0.4803], ["C", 0.5, 0.8333, 0.4803], ["C", 0.5, 0.3333, 0.4803], ["C", 0.6667, 0.6667, 0.4803], ["C", 0.8333, 0.0, 0.4803], ["C", 0.6667, 0.1667, 0.4803], ["C", 0.8333, 0.5, 0.4803], ["C", 0.0, 0.8333, 0.4803], ["C", 0.0, 0.3333, 0.4803], ["Si", 0.1667, 0.6667, 0.4386], ["Si", 0.3333, 0.0, 0.4386], ["Si", 0.1667, 0.1667, 0.4386], ["Si", 0.3333, 0.5, 0.4386], ["Si", 0.5, 0.8333, 0.4386], ["Si", 0.5, 0.3333, 0.4386], ["Si", 0.6667, 0.6667, 0.4386], ["Si", 0.8333, 0.0, 0.4386], ["Si", 0.6667, 0.1667, 0.4386], ["Si", 0.8333, 0.5, 0.4386], ["Si", 0.0, 0.8333, 0.4386], ["Si", 0.0, 0.3333, 0.4386], ["C", 1.0, 0.5, 0.4248], ["C", 0.1667, 0.8333, 0.4248], ["C", 0.0, 0.0, 0.4248], ["C", 0.1667, 0.3333, 0.4248], ["C", 0.3333, 0.6667, 0.4248], ["C", 0.3333, 0.1667, 0.4248], ["C", 0.5, 0.5, 0.4248], ["C", 0.6667, 0.8333, 0.4248], ["C", 0.5, 1.0, 0.4248], ["C", 0.6667, 0.3333, 0.4248], ["C", 0.8333, 0.6667, 0.4248], ["C", 0.8333, 0.1667, 0.4248], ["Si", 1.0, 0.5, 0.383], ["Si", 0.1667, 0.8333, 0.383], ["Si", 0.0, 0.0, 0.383], ["Si", 0.1667, 0.3333, 0.383], ["Si", 0.3333, 0.6667, 0.383], ["Si", 0.3333, 0.1667, 0.383], ["Si", 0.5, 0.5, 0.383], ["Si", 0.6667, 0.8333, 0.383], ["Si", 0.5, 1.0, 0.383], ["Si", 0.6667, 0.3333, 0.383], ["Si", 0.8333, 0.6667, 0.383], ["Si", 0.8333, 0.1667, 0.383], ["C", 0.1667, 0.6667, 0.369], ["C", 0.3333, 0.0, 0.369], ["C", 0.1667, 0.1667, 0.369], ["C", 0.3333, 0.5, 0.369], ["C", 0.5, 0.8333, 0.369], ["C", 0.5, 0.3333, 0.369], ["C", 0.6667, 0.6667, 0.369], ["C", 0.8333, 0.0, 0.369], ["C", 0.6667, 0.1667, 0.369], ["C", 0.8333, 0.5, 0.369], ["C", 0.0, 0.8333, 0.369], ["C", 0.0, 0.3333, 0.369], ["H", 0.1667, 0.6667, 0.3454], ["H", 0.3333, 0.0, 0.3454], ["H", 0.1667, 0.1667, 0.3454], ["H", 0.3333, 0.5, 0.3454], ["H", 0.5, 0.8333, 0.3454], ["H", 0.5, 0.3333, 0.3454], ["H", 0.6667, 0.6667, 0.3454], ["H", 0.8333, 0.0, 0.3454], ["H", 0.6667, 0.1667, 0.3454], ["H", 0.8333, 0.5, 0.3454], ["H", 0.0, 0.8333, 0.3454], ["H", 0.0, 0.3333, 0.3454], ["Si", 0.9931, 0.496, 0.9993], ["Si", 0.1627, 0.8328, 0.9982], ["Si", 0.9964, 0.9971, 0.0001], ["Si", 0.167, 0.3344, 0.9991], ["Si", 0.3316, 0.6652, 0.9984], ["Si", 0.3331, 0.1657, 0.0006], ["Si", 0.4992, 0.4965, 0.0005], ["Si", 0.6655, 0.8359, 0.9997], ["Si", 0.4968, 0.9985, 0.9987], ["Si", 0.6646, 0.3293, 0.0002], ["Si", 0.8315, 0.6637, 0.001], ["Si", 0.8334, 0.1649, 0.999], ["C", 0.1639, 0.6656, 0.0119], ["C", 0.3307, 0.9974, 0.0131], ["C", 0.1651, 0.166, 0.013], ["C", 0.3328, 0.4997, 0.0133], ["C", 0.4968, 0.8324, 0.013], ["C", 0.4989, 0.3312, 0.0144], ["C", 0.6651, 0.667, 0.0132], ["C", 0.8323, 0.9994, 0.0139], ["C", 0.6654, 0.1626, 0.0131], ["C", 0.8303, 0.4974, 0.0144], ["C", 0.9986, 0.832, 0.0136], ["C", 0.9991, 0.3323, 0.013], ["Si", 0.1662, 0.6667, 0.0547], ["Si", 0.3328, 0.9991, 0.0552], ["Si", 0.1662, 0.1667, 0.0552], ["Si", 0.333, 0.5, 0.0553], ["Si", 0.4992, 0.8332, 0.0551], ["Si", 0.4998, 0.333, 0.0558], ["Si", 0.6663, 0.6668, 0.0554], ["Si", 0.833, 1.0, 0.0555], ["Si", 0.6664, 0.1655, 0.0552], ["Si", 0.8328, 0.4994, 0.0557], ["Si", 0.0001, 0.8331, 0.0555], ["Si", 0.9997, 0.333, 0.0551], ["C", 0.1667, 0.5, 0.0694], ["C", 0.3333, 0.8333, 0.0694], ["C", 0.1667, 1.0, 0.0694], ["C", 0.3333, 0.3333, 0.0694], ["C", 0.5, 0.6667, 0.0694], ["C", 0.5, 0.1667, 0.0694], ["C", 0.6667, 0.5, 0.0694], ["C", 0.8333, 0.8333, 0.0694], ["C", 0.6667, 1.0, 0.0694], ["C", 0.8333, 0.3333, 0.0694], ["C", 0.0, 0.6667, 0.0694], ["C", 0.0, 0.1667, 0.0694], ["Si", 0.1667, 0.5, 0.1113], ["Si", 0.3333, 0.8333, 0.1113], ["Si", 0.1667, 1.0, 0.1113], ["Si", 0.3333, 0.3333, 0.1113], ["Si", 0.5, 0.6667, 0.1113], ["Si", 0.5, 0.1667, 0.1113], ["Si", 0.6667, 0.5, 0.1113], ["Si", 0.8333, 0.8333, 0.1113], ["Si", 0.6667, 1.0, 0.1113], ["Si", 0.8333, 0.3333, 0.1113], ["Si", 0.0, 0.6667, 0.1113], ["Si", 0.0, 0.1667, 0.1113], ["C", 0.1667, 0.6667, 0.1252], ["C", 0.3333, 0.0, 0.1252], ["C", 0.1667, 0.1667, 0.1252], ["C", 0.3333, 0.5, 0.1252], ["C", 0.5, 0.8333, 0.1252], ["C", 0.5, 0.3333, 0.1252], ["C", 0.6667, 0.6667, 0.1252], ["C", 0.8333, 0.0, 0.1252], ["C", 0.6667, 0.1667, 0.1252], ["C", 0.8333, 0.5, 0.1252], ["C", 0.0, 0.8333, 0.1252], ["C", 0.0, 0.3333, 0.1252], ["Si", 0.1667, 0.6667, 0.1669], ["Si", 0.3333, 0.0, 0.1669], ["Si", 0.1667, 0.1667, 0.1669], ["Si", 0.3333, 0.5, 0.1669], ["Si", 0.5, 0.8333, 0.1669], ["Si", 0.5, 0.3333, 0.1669], ["Si", 0.6667, 0.6667, 0.1669], ["Si", 0.8333, 0.0, 0.1669], ["Si", 0.6667, 0.1667, 0.1669], ["Si", 0.8333, 0.5, 0.1669], ["Si", 0.0, 0.8333, 0.1669], ["Si", 0.0, 0.3333, 0.1669], ["C", 1.0, 0.5, 0.1807], ["C", 0.1667, 0.8333, 0.1807], ["C", 0.0, 0.0, 0.1807], ["C", 0.1667, 0.3333, 0.1807], ["C", 0.3333, 0.6667, 0.1807], ["C", 0.3333, 0.1667, 0.1807], ["C", 0.5, 0.5, 0.1807], ["C", 0.6667, 0.8333, 0.1807], ["C", 0.5, 1.0, 0.1807], ["C", 0.6667, 0.3333, 0.1807], ["C", 0.8333, 0.6667, 0.1807], ["C", 0.8333, 0.1667, 0.1807], ["Si", 1.0, 0.5, 0.2225], ["Si", 0.1667, 0.8333, 0.2225], ["Si", 0.0, 0.0, 0.2225], ["Si", 0.1667, 0.3333, 0.2225], ["Si", 0.3333, 0.6667, 0.2225], ["Si", 0.3333, 0.1667, 0.2225], ["Si", 0.5, 0.5, 0.2225], ["Si", 0.6667, 0.8333, 0.2225], ["Si", 0.5, 1.0, 0.2225], ["Si", 0.6667, 0.3333, 0.2225], ["Si", 0.8333, 0.6667, 0.2225], ["Si", 0.8333, 0.1667, 0.2225], ["C", 0.1667, 0.6667, 0.2365], ["C", 0.3333, 0.0, 0.2365], ["C", 0.1667, 0.1667, 0.2365], ["C", 0.3333, 0.5, 0.2365], ["C", 0.5, 0.8333, 0.2365], ["C", 0.5, 0.3333, 0.2365], ["C", 0.6667, 0.6667, 0.2365], ["C", 0.8333, 0.0, 0.2365], ["C", 0.6667, 0.1667, 0.2365], ["C", 0.8333, 0.5, 0.2365], ["C", 0.0, 0.8333, 0.2365], ["C", 0.0, 0.3333, 0.2365], ["H", 0.1667, 0.6667, 0.2601], ["H", 0.3333, 0.0, 0.2601], ["H", 0.1667, 0.1667, 0.2601], ["H", 0.3333, 0.5, 0.2601], ["H", 0.5, 0.8333, 0.2601], ["H", 0.5, 0.3333, 0.2601], ["H", 0.6667, 0.6667, 0.2601], ["H", 0.8333, 0.0, 0.2601], ["H", 0.6667, 0.1667, 0.2601], ["H", 0.8333, 0.5, 0.2601], ["H", 0.0, 0.8333, 0.2601], ["H", 0.0, 0.3333, 0.2601], ["O", 0.1754, 0.3565, 0.7025], ["Ho", 0.1766, 0.0776, 0.8625], ["Ho", 0.0021, 0.6349, 0.8642], ["O", 0.6645, 0.3246, 0.9648], ["O", 0.0701, 0.2081, 0.8514], ["O", 0.6751, 0.8545, 0.644], ["Ho", 0.2243, 0.6362, 0.8046], ["O", 0.8715, 0.9747, 0.7939], ["O", 0.8353, 0.6605, 0.9647], ["Ho", 0.7702, 0.4811, 0.9331], ["O", 0.1732, 0.0202, 0.8144], ["O", 0.1698, 0.8325, 0.6429], ["O", 0.8398, 0.6533, 0.6418], ["O", 0.7262, 0.5916, 0.8013], ["Ho", 0.0134, 0.166, 0.9329], ["O", 0.171, 0.3385, 0.9622], ["O", 0.5436, 0.3793, 0.7131], ["Ho", 0.8155, 0.8025, 0.6694], ["Ho", 0.4964, 0.4602, 0.8143], ["O", 0.5101, 0.0162, 0.6428], ["Ho", 0.9956, 0.3295, 0.7301], ["O", 0.0676, 0.1863, 0.7538], ["Ho", 0.7156, 0.7947, 0.8731], ["O", 0.4307, 0.8909, 0.815], ["O", 0.778, 0.436, 0.7556], ["O", 0.8093, 0.4222, 0.8571], ["O", 0.9425, 0.8145, 0.8581], ["O", 0.8446, 0.0156, 0.9029], ["Ho", 0.6784, 0.5797, 0.7475], ["Ho", 0.3115, 0.2771, 0.7368], ["O", 0.8833, 0.0119, 0.6969], ["O", 0.0133, 0.3392, 0.9035], ["O", 0.9909, 0.9779, 0.6417], ["O", 0.3267, 0.4915, 0.911], ["O", 0.6468, 0.1354, 0.8916], ["O", 0.1581, 0.844, 0.961], ["O", 0.1755, 0.098, 0.9134], ["O", 0.5586, 0.3561, 0.9099], ["O", 0.5035, 0.5173, 0.6425], ["O", 0.5334, 0.8212, 0.9028], ["Ho", 0.4808, 0.8624, 0.7418], ["Ho", 0.9438, 0.8125, 0.8078], ["O", 0.3382, 0.1653, 0.9642], ["Ho", 0.44, 0.8701, 0.8644], ["O", 0.4947, 0.9927, 0.7042], ["Ho", 0.3662, 0.3264, 0.9312], ["Ho", 0.4769, 0.3441, 0.667], ["O", 0.2624, 0.7522, 0.7606], ["O", 0.9885, 0.9902, 0.9637], ["Ho", 0.8583, 0.1903, 0.8691], ["Ho", 0.0557, 0.2353, 0.8032], ["O", 0.979, 0.4878, 0.9632], ["Ho", 0.179, 0.5146, 0.6686], ["Ho", 0.9517, 0.8214, 0.9319], ["O", 0.6622, 0.3431, 0.6448], ["Ho", 0.3224, 0.0051, 0.9334], ["O", 0.7316, 0.6878, 0.913], ["Ho", 0.3832, 0.0618, 0.7974], ["Ho", 0.0951, 0.1573, 0.6724], ["O", 0.6047, 0.061, 0.7651], ["Ho", 0.8889, 0.9484, 0.7454], ["Ho", 0.5661, 0.2642, 0.8694], ["Ho", 0.8495, 0.495, 0.676], ["O", 0.3367, 0.6745, 0.6424], ["O", 0.7883, 0.2575, 0.703], ["O", 0.4886, 0.998, 0.9616], ["O", 0.6814, 0.9595, 0.8503], ["O", 0.3321, 0.6596, 0.9618], ["O", 0.9388, 0.7832, 0.7582], ["O", 0.6516, 0.801, 0.7437], ["Ho", 0.6081, 0.2266, 0.7341], ["O", 0.0011, 0.4969, 0.6423], ["O", 0.0032, 0.6456, 0.9116], ["Ho", 0.0273, 0.6352, 0.7487], ["O", 0.5158, 0.6164, 0.8501], ["O", 0.4991, 0.4898, 0.9641], ["O", 0.2231, 0.6475, 0.8566], ["O", 0.8135, 0.6503, 0.7028], ["Ho", 0.2803, 0.453, 0.8635], ["Ho", 0.14, 0.5318, 0.9314], ["O", 0.8391, 0.157, 0.9624], ["O", 0.4594, 0.454, 0.7663], ["O", 0.8492, 0.2262, 0.8161], ["O", 0.3377, 0.9963, 0.8804], ["O", 0.0175, 0.6421, 0.8111], ["O", 0.5587, 0.2701, 0.8163], ["O", 0.3284, 0.1575, 0.6408], ["O", 0.3686, 0.2964, 0.8571], ["O", 0.8532, 0.1762, 0.6418], ["Ho", 0.6965, 0.054, 0.6733], ["O", 0.1719, 0.3383, 0.6414], ["Ho", 0.6638, 0.02, 0.931], ["Ho", 0.5245, 0.667, 0.9351], ["Ho", 0.6885, 0.0032, 0.8049], ["O", 0.2545, 0.4476, 0.8135], ["O", 0.0443, 0.5415, 0.7061], ["O", 0.2682, 0.1411, 0.6947], ["Ho", 0.3281, 0.9867, 0.6702], ["Ho", 0.803, 0.4163, 0.8056], ["O", 0.3879, 0.1419, 0.7548], ["O", 0.6611, 0.8462, 0.9634], ["O", 0.0436, 0.4522, 0.7714]]}, "definitions": "The barrier for holes is the channel's valence edge less the insulator's, and that for electrons is the insulator's conduction edge less the channel's. By our own rule, the glass's valence edge passes over one filled level for every 20 anions, which in oxides usually puts it 0.2 to 0.7 eV under the highest, and with nitrogen can put it further. Its conduction edge passes over up to as many empty levels that are spread over fewer than ten atoms.", "notes_on_the_results": {"caveats": ["Half or more of this design's stacks partly crystallised, so its mean barriers aren't those of a wholly amorphous insulator."]}, "run_times": ["r²SCAN and HSE06 on the channel's crystal in our DFT code (8 atoms): 8 s on 16 vCPUs (Intel Xeon).", "melt, quench and vibrations of the glass with PET-MAD, 6 runs (95 atoms): 888 to 1,069 s each on 4 vCPUs (Intel Xeon).", "r²SCAN relaxation of the glass in our DFT code, 6 runs (95 atoms): 86 to 418 s each on 16 vCPUs (AMD EPYC).", "levels of the glass in our DFT code, once with HSE06 and twice with dielectric-dependent PBE0, 6 runs (95 atoms): 182 to 625 s each on 16 vCPUs (AMD EPYC, Intel Xeon).", "melt and quench of the insulator on the channel with PET-MAD, 10 runs (270 atoms): 905 to 1,355 s each on 16 vCPUs (AMD EPYC, Intel Xeon).", "r²SCAN relaxation of the stack in our DFT code, 10 runs (366 atoms): 257 to 642 s each on 16 vCPUs (AMD EPYC, Intel Xeon)."]}